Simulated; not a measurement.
{"formula": "Cu2Au8Zn3", "space_group": "Cmmm", "property": "plasma frequency and Fermi velocity", "method": {"name": "r²SCAN", "program": "The DFT code and BoltzTraP2 26.3.1", "known_error": "In our tests on 28 metals, its plasma frequencies missed the measured ones by 13% in the median and were mostly too high, most of all in the magnets Fe and FeSn, at 1.7 and 2.6 times the measured."}, "notes": ["BoltzTraP2 interpolated the bands from 1051 irreducible k-points. The sums over the Fermi surface are at 300 K, without spin–orbit coupling. The plasma frequency is Drude's, unscreened. All electrons are taken to have one mean free path λ, which isn't calculated. Correlations that make electrons heavier are left out."], "structure": {"cell": {"a": 8.977, "b": 11.102, "c": 4.514}, "sites": [["Cu", "4i", 0, 0.247, 0], ["Au", "4j", 0, 0.1281, 0.5], ["Au", "4j", 0, 0.3738, 0.5], ["Au", "8p", 0.2415, 0.3737, 0], ["Zn", "2a", 0, 0, 0], ["Zn", "4h", 0.2547, 0, 0.5]], "relaxed_in": "r²SCAN", "starting_structure": "a calculated one from the Alexandria database"}, "values": {"plasma_frequency_eV": 6.99, "rms_fermi_velocity_1e5_m_per_s": 11.2, "resistivity_times_mean_free_path_1e-16_ohm_m2": 11.7, "lowest_plasma_frequency_eV": 6.52, "highest_plasma_frequency_eV": 7.35, "resistivity_times_mean_free_path_along_best_axis_1e-16_ohm_m2": 10.6, "resistivity_times_mean_free_path_along_worst_axis_1e-16_ohm_m2": 13.4}, "ground_state": {"method": "r²SCAN", "program": "dft", "energy_above_hull_meV_per_atom": 81, "magnetic_order": "none"}, "notes_on_the_results": {"notes": ["The plasma frequency is 7.35 eV along c, 7.09 along a and 6.52 along b, with a root mean square of 6.99. On their own k-mesh, these sums have 0.26 states per eV and atom at the Fermi level.", "The resistivity times λ is 10.6 × 10⁻¹⁶ Ω m² along c, 11.4 along a and 13.4 along b, with a harmonic mean of 11.7."]}, "run_times": {"this_property": ["r²SCAN single point with band energies, 8 runs (13 atoms, 216 k-points): from 16 s (bands at 64 k-points) to 72 s (bands at 526 k-points) on 16 vCPUs, summing to 5.0 min.", "BoltzTraP2, band interpolation and Boltzmann transport, 4 runs (13 atoms, 8 bands): from 13 s (396 irreducible k-points) to 17 s (1,051 irreducible k-points) on 4 vCPUs (AMD EPYC), summing to 61 s.", "Together these used 84 vCPU-minutes."]}}